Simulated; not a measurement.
{"kind": "a ferroelectric domain wall's energy and its barrier to moving", "material": "CuI", "phase": "wurtzite (P6₃mc), whose non-polar parent has flat hexagonal layers. That phase is assumed, and needn't be the stable one, nor switch in practice", "condition": "on its own relaxed lattice", "wall": "180° wall on (31-40), an IDB* with a kink every 3½ cells, whose step moves those kinks", "method": "Plane-wave PAW DFT at 0 K, with no applied field and no zero-point energy, in our DFT code, whose builds are named with the runs below. The main method is r²SCAN+rVV10, on whose forces the structures were relaxed. The periodic cell has 140 sites and two walls, and is 35 Å long. Its first two vectors are the single domain's, and its third was free. The two domains were joined at a plane and relaxed, from 3 starts. The learned potential PET-MAD then relaxed 15 shaken or shifted copies of one wall, and DFT tried 2 of the other forms that it found. In these soft halides the lower structures that such a search finds are mostly no single flat wall, as further rows reverse or cations leave their columns, though some are another form of one. So the wall was kept as the plain join relaxed, in every method. The step is a climbing elastic band of 9 images, on which one wall moves by 1.01 Å to its next like place, everywhere at once. PET-MAD relaxed 4 starting paths, and DFT 1 of them, with steps that the potential proposed. All that was done again in r²SCAN and PBEsol, each from its own relaxed crystal. The values in LDA and HSE06 are single points on the main method's structures, stretched to each one's own lattice, which tend to agree better than separate relaxations would. Our DFT code's energies are on a 3×2×1 k-mesh through Γ, where the relaxations had it shifted, at a cutoff of 450 eV (360 in HSE06). Its search for lower electronic states was on for each of those points, which were closed shells, without spin. A real wall moves far more easily, by small nuclei and with the help of heat.", "numerical_checks": "In a few early wurtzites and PbTiO₃, VASP's wall energies and barriers on the same structures lay within 3% of these. In 19 walls a search three times as wide changed no energy by over 0.1%, and lowered no barrier by over 3.4 mJ/m² (7%). In short cells of 17 wurtzites and PbTiO₃ the RPA's wall energies lay 3 to 14% over r²SCAN's, and its barriers within 9%. In AgI, CuI and CuBr its energies were 25 to 290% higher, and its barriers up to 41%. In nine fluorites its energies lay within 3%, but for the Pbca wall's, which were about 10 mJ/m² (35 to 71%) lower, and its barriers were up to 54% higher. In longer cells GaN's values moved by under 1%, and the energy and barrier of PbTiO₃'s 90° wall by 1.5 and 11%.", "series": ["Domain walls in CuI, on its own relaxed lattice, changing the wall", "The 180° wall on (31-40), an IDB* with a kink every 3½ cells, whose step moves those kinks, in bulk CuI that is strained across its polar axis, changing the biaxial strain", "The 180° wall on (31-40), an IDB* with a kink every 3½ cells, whose step moves those kinks, in crystals of the wurtzite family on their own lattices, changing the crystal"], "lab_check": "No measured barrier or binding energy was found, nor any directly measured wall energy, so those are unchecked. The main method met five of six marks on walls' structure and gap, which were set beforehand. At GaN's (10-10) wall one domain's Ga layers lie 7.5 pm along c from the other's N layers, against a measured 8 ± 1 (7% less), and the wall expands by 4.7 pm, against 0 ± 4, which is the miss (1.7% of the planes' spacing; Labat et al., doi:10.1021/acsnano.5b03857). That plane is lower than (11-20), as is seen. The gap there is unchanged within 0.4%, where luminescence suggests a fall of 0.55% (arXiv:1607.04036). That met its mark only barely, so small changes of a gap shouldn't be trusted. In GaN with 31% Sc, the steps between facing columns are 2% larger for the metals, and 15% smaller for N, than those imaged in a film that its authors modelled at that share (arXiv:2312.08645).", "doubts": ["Some of these results are doubtful; see the notes after them."], "wall_energy_mJ_per_m2": {"r²SCAN+rVV10": 29.1, "r²SCAN": 35.9, "PBEsol": 33.5, "LDA": 39.0, "HSE06": 76.7}, "lower_structures_that_aren't_counted": "The search, or a dip in a band, lowered the cell by 16 mJ/m² in r²SCAN+rVV10, 9 mJ/m² in r²SCAN and 19 mJ/m² in PBEsol, so the plain join is only metastable there.", "barrier_to_one_step_mJ_per_m2": {"r²SCAN+rVV10": 37.2, "r²SCAN": 32.2, "PBEsol": 40.4, "LDA": 48.1, "HSE06": 20.0}, "agreement": "The methods agree on the sign of the wall's energy, and span 62% of the largest value. The methods agree on the sign of the barrier, and span 58% of the largest value.", "frame": "The wall lies in the xy plane, with the domain A above it and B below, and a step moves it upwards, so that B grows. From the non-polar parent, A's cations are shifted against its anions towards +x, and B's towards −x, and at a 90° wall both towards +z as well. A row is a line of atoms along x.", "in_r²SCAN+rVV10": {"single_domain": {"lattice_Å": {"a": 4.211, "c": 6.956}, "change_of_polarisation_as_the_wall_passes_by_Berry_phases_µC_per_cm2": 53.3}, "expansion_across_the_wall_pm": -8, "offset_of_A's_cation_lattice_from_B's_along_x_and_y_pm": [211, -2], "rows_across_the_wall": {"columns": "element, height above the wall (Å), shift along x (Å) from the middle of its three anions in the basal plane and the two along c", "rows": ["Cu -8.3 -0.894", "Cu -7.9 -0.897", "Cu -7.2 -0.896", "Cu -6.9 -0.897", "Cu -6.2 -0.897", "Cu -5.9 -0.897", "Cu -5.2 -0.896", "Cu -4.9 -0.899", "Cu -4.2 -0.895", "Cu -3.9 -0.893", "Cu -3.2 -0.888", "Cu -2.9 -0.891", "Cu -2.2 -0.970", "Cu -1.9 -0.890", "Cu -1.2 -0.974", "Cu -0.8 -0.963", "Cu -0.2 -0.968", "Cu 0.2 0.968", "Cu 0.8 0.963", "Cu 1.2 0.974", "Cu 1.9 0.890", "Cu 2.2 0.970", "Cu 2.9 0.891", "Cu 3.2 0.888", "Cu 3.9 0.894", "Cu 4.2 0.896", "Cu 4.9 0.899", "Cu 5.2 0.896", "Cu 5.9 0.897", "Cu 6.2 0.898", "Cu 6.9 0.897", "Cu 7.2 0.896", "Cu 7.9 0.897", "Cu 8.3 0.894", "Cu 8.9 0.895"]}, "bonds_and_charges": {"about": "An ion's neighbours are the counter-ions within 1.27 times the mean of its three shortest bonds.", "in_a_domain": {"Cu": {"ions_by_number_of_neighbours": {"4": 2}, "shortest_mean_longest_bond_Å": [2.583, 2.589, 2.591], "least_and_most_Bader_charge": [0.36, 0.36]}, "I": {"least_and_most_Bader_charge": [-0.36, -0.36]}}, "within_2.9_Å_of_the_wall": {"Cu": {"ions_by_number_of_neighbours": {"4": 12}, "shortest_mean_longest_bond_Å": [2.575, 2.602, 2.632], "least_and_most_Bader_charge": [0.36, 0.37]}, "I": {"least_and_most_Bader_charge": [-0.37, -0.36]}}, "the_same_at_the_top_of_the_step": {"Cu": {"ions_by_number_of_neighbours": {"3": 1, "4": 10}, "shortest_mean_longest_bond_Å": [2.505, 2.597, 2.647], "least_and_most_Bader_charge": [0.35, 0.38]}, "I": {"least_and_most_Bader_charge": [-0.42, -0.34]}}}, "step": {"wall's_area_in_the_cell_Å2": 105.6, "images'_energies_meV": [0, 45, 179, 247, 95, -48, 103, 247, 178, 43, 0], "share_of_the_step's_dipole_by_formal_charges": [0.0, 0.02, 0.12, 0.24, 0.42, 0.5, 0.58, 0.76, 0.88, 0.97, 1.0], "furthest_move": "Cu, by 2.09 Å", "order": "The cell's 2 moving rows go one after another."}}, "in_r²SCAN": {"lattice_Å": {"a": 4.244, "c": 6.998}, "change_of_polarisation_as_the_wall_passes_by_Berry_phases_µC_per_cm2": 52.3}, "in_PBEsol": {"lattice_Å": {"a": 4.187, "c": 6.9}, "change_of_polarisation_as_the_wall_passes_by_Berry_phases_µC_per_cm2": 53.7}, "band_edges": {"about": "On the k-mesh, with the potentials lined up in the middles of the domains.", "r²SCAN+rVV10": {"gap_of_a_single_domain_eV": 1.729, "gap_of_the_cell_with_walls_eV": 1.685, "shifts_of_its_valence_and_conduction_edges_eV": [-0.03, -0.08]}, "HSE06": {"gap_of_a_single_domain_eV": 2.634, "gap_of_the_cell_with_walls_eV": 2.576, "shifts_of_its_valence_and_conduction_edges_eV": [-0.03, -0.08]}}, "structure_in_r²SCAN+rVV10": {"about": "The atoms within 5.5 Å of the plane where the domains were joined, in Å.", "cell": [[6.956, 0.0, 0.0], [0.0, 15.182, 0.0], [0.0, 8.715, 35.241]], "atoms": ["Cu 2.328 -1.284 -5.160", "I -0.254 -1.289 -5.200", "Cu -1.149 7.475 -4.856", "I 3.226 7.480 -4.851", "Cu 2.331 9.811 -4.146", "I -0.253 9.807 -4.178", "Cu -1.140 3.432 -3.877", "I 3.236 3.372 -3.840", "Cu 2.345 5.700 -3.185", "I -0.238 5.733 -3.167", "Cu -1.145 -0.709 -2.837", "I 3.228 -0.699 -2.803", "Cu 2.317 1.646 -2.095", "I -0.260 1.636 -2.221", "Cu -1.141 10.357 -1.804", "I 3.232 10.400 -1.789", "Cu 2.315 12.744 -1.073", "I -0.257 12.706 -1.179", "Cu -1.149 6.193 -0.756", "I 3.228 6.348 -0.832", "Cu 2.325 8.683 -0.036", "I -0.249 8.583 -0.158", "Cu 0.962 2.160 0.031", "I 3.537 2.260 0.155", "Cu 4.437 4.651 0.750", "I 0.061 4.496 0.826", "Cu 0.972 13.281 1.074", "I 3.545 13.320 1.179", "Cu 4.428 0.487 1.803", "I 0.056 0.444 1.786", "Cu 0.971 9.199 2.091", "I 3.548 9.208 2.216", "Cu 4.433 11.552 2.835", "I 0.060 11.542 2.805", "Cu 0.943 5.145 3.179", "I 3.526 5.111 3.161", "Cu 4.429 7.412 3.872", "I 0.053 7.473 3.836", "Cu 0.957 1.031 4.143", "I 3.541 1.035 4.178", "Cu 4.437 3.369 4.850", "I 0.062 3.364 4.845", "Cu 0.959 12.125 5.163", "I 3.542 12.131 5.198"]}, "notes_on_the_results": {"doubts": ["The values are those of the plain join, though the search found a lower structure in at least one functional.", "In r²SCAN+rVV10: The band passes a form that lies at least 48 meV below both its ends (16% of its height), which the values leave out.", "In PBEsol: The band passes a form that lies at least 48 meV below both its ends (15% of its height), which the values leave out.", "A barrier is its band's top over that join, and the images can step over a well. "]}, "run_times": ["r²SCAN+rVV10 relaxation of the unit cell in our DFT code, with starts or steps proposed by the learned potential PET-MAD, and its Berry phases (4 atoms): 41 s on 8 vCPUs (AMD EPYC).", "r²SCAN+rVV10 relaxations and elastic bands of a clean wall in our DFT code, with starts or steps proposed by the learned potential PET-MAD, 2 runs (140 atoms): 2,812 to 12,743 s each on 16 vCPUs (AMD EPYC, Intel Xeon 6975P-C).", "r²SCAN+rVV10 single points in our DFT code, with a search for lower electronic states (140 atoms): 618 s on 16 vCPUs (AMD EPYC).", "LDA relaxation of the unit cell in our DFT code, with starts or steps proposed by the learned potential PET-MAD, and its Berry phases (4 atoms): 45 s on 8 vCPUs (AMD EPYC).", "LDA single points in our DFT code, with a search for lower electronic states (140 atoms): 227 s on 16 vCPUs (AMD EPYC).", "HSE06 relaxation of the unit cell in our DFT code, with starts or steps proposed by the learned potential PET-MAD (4 atoms): 43 s on 8 vCPUs (AMD EPYC).", "HSE06 single points in our DFT code, with a search for lower electronic states (140 atoms): 128 s on one H100.", "r²SCAN relaxation of the unit cell in our DFT code, with starts or steps proposed by the learned potential PET-MAD, and its Berry phases (4 atoms): 56 s on 8 vCPUs (AMD EPYC).", "r²SCAN relaxations and elastic bands of a clean wall in our DFT code, with starts or steps proposed by the learned potential PET-MAD, 2 runs (140 atoms): 3,083 to 11,285 s each on 16 vCPUs (AMD EPYC, Intel Xeon 6975P-C).", "r²SCAN single points in our DFT code, with a search for lower electronic states (140 atoms): 1,819 s on 16 vCPUs (Intel Xeon).", "PBEsol relaxation of the unit cell in our DFT code, with starts or steps proposed by the learned potential PET-MAD, and its Berry phases (4 atoms): 56 s on 8 vCPUs (AMD EPYC).", "PBEsol relaxations and elastic bands of a clean wall in our DFT code, with starts or steps proposed by the learned potential PET-MAD, 2 runs (140 atoms): 3,894 to 14,516 s each on 16 vCPUs (AMD EPYC, Intel Xeon).", "PBEsol single points in our DFT code, with a search for lower electronic states (140 atoms): 302 s on 16 vCPUs (Intel Xeon 6975P-C)."]}